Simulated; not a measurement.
{"title": "On LiF(100), SiH₄ hands one H to one Li atom, and leaves with one of the surface's halogen atoms", "sort": "barrier of a ligand exchange", "process": "A model of a step in thermal atomic layer etching. Materials and reagents are varied systematically, so this pair needn't be a known or workable etch.", "equation": "F* + SiH₄ → H* + SiH₃F", "notation": "A star marks what is bound to the surface. Each gas is the one written molecule, though some would condense or form dimers, as those of Al and Ga do strongly.", "surface": "LiF(100). The reacting atom is one of the top Li atoms, chosen for its low coordination. It starts with 5 F as neighbours, of which no F is terminal. Only paths that hand the ligand to that atom were searched.", "series": [{"series": "On fluorides and fluorinated surfaces, SiH₄ hands one H to a metal atom, and leaves with one of the surface's halogen atoms", "what_changes": "the surface", "here": "LiF(100)"}, {"series": "On LiF(100), a reagent hands one H to one Li atom, and leaves with one of the surface's halogen atoms", "what_changes": "the reagent", "here": "SiH₄"}, {"series": "On LiF(100), SiL₄ hands one L to one Li atom, and leaves with one of the surface's halogen atoms", "what_changes": "the ligand L", "here": "H"}], "method": {"slab": "The slab was cut from the crystal, at r²SCAN+rVV10's lattice, as a stoichiometric and nonpolar one whose ending the learned potential PET-MAD chose. Both its sides were relaxed in r²SCAN+rVV10 before its lowest atoms were held. For this record DFT relaxed all but the 60 held atoms of the slab's 150 (Li₇₅F₇₅), in a periodic cell of 11.58 by 11.58 Å at 118° (1.18 nm²) that is 25 Å high.", "dft": "Plane-wave PAW DFT, with a cutoff of 570 eV (around which the plane waves fade out), the Γ point alone, Gaussian smearing of 0.02 eV and a dipole correction. Each gas is one molecule in a box, at the same cutoff. Structures were converged on r²SCAN+rVV10's own forces, to 0.03 eV/Å unless a doubt says otherwise, by our optimiser, in which a learned potential only chooses the next point. Each energy is then a single point with a search for lower electronic states, magnetic ones included. The values in HSE06-D3(BJ), rev-vdW-DF2, RPBE and ωB97M-V are such single points on r²SCAN+rVV10's structures, and not those methods' own minima or saddles. RPBE has no dispersion term, so can put a state that dispersion binds, as it does a large adsorbed molecule, far too high.", "search": "Paths were searched with the potential PET-MAD (PET-MAD-S 1.6, learned from r²SCAN without spin), with D3(BJ) added. From 64 choices of reacting atoms it relaxed 160 poses with the bonds half made, tried to climb from 17 of them to saddles, and drove the bonds from 20 other starts, and found 19 paths, repeats included. The choices were of these sorts: Si goes to a bridging F of the same Li atom; Si goes to a bridging F that isn't bonded to that Li atom. 2 of the lowest paths were then tried in DFT. The record gives one that runs downhill from the gas if there is one, and otherwise the lowest, preferring those without side reactions. A lower path, or another reaction altogether, may exist. Any barrier between the gas and the path's start wasn't searched for in DFT. Where a path's products lie above its saddle, it was ranked mostly by their energy in the potential. The potential also searched for deeper bound states, from about 30 starts in which the ligand had already passed. By the potential, none was deep enough for its rise to the products to exceed the path's largest.", "zero_point_terms": "They are harmonic, from the vibrations of 12 atoms at and around the reacting bonds, with all the others held.", "warnings": "The optimiser's points go through the program's interface for dynamics, which can warn of a trajectory's energy whenever the search jumps to an unrelated structure. A real change of electronic state at a given structure shows against its single point, and is then listed as a doubt."}, "known_errors": ["This sort missed our check against the temperatures at which chlorosilanes begin to exchange Cl for F on fluoride powders, which tests only an order. Over 14 cases, the path's highest point over the free reagent in r²SCAN+rVV10 put 16 of 22 like pairs (73%) in the measured order, where the mark was 75% and chance gives 50%. No other reagent or sort of surface was tested. Si(CH₃)₄, which doesn't react, lay above SiCl₄ on 5 of the 5 fluorides that have both values, where the mark was 5 of 6. No single step's measured barrier was found.", "A search with twice the effort and another seed led DFT to a highest saddle or a product over 0.1 eV lower in 8 of 28 repeated cases (by up to 1.19 eV), and to another sort of outcome in 3. On bare oxides alone, it found a lower one in 4 of 7. A finer k-mesh changed 14 cases' energies by 0.003 eV on average (0.4% of their mean size), and by at most 0.01.", "Molecules and crystals passed our check of the changes between like cases, against measured or tabulated enthalpies, which include the vibrations that these energies lack. r²SCAN+rVV10's mean errors, with their shares of the enthalpies' mean size, were 0.17 eV (5%) for 19 sublimations of halides, 0.10 eV (9%) for 13 gaseous dimers and adducts, 0.31 eV (33%) for 9 gas reactions that each exchange two to four F for Cl (half of it from InF₃ alone) and 0.33 eV (35%) for 4 reactions that form gaseous acetylacetonates. In the first two groups its values mostly lie above the enthalpies. On r²SCAN+rVV10's structures the four shares were 4, 8, 50 and 52% in HSE06-D3(BJ); 11, 10, 39 and 46% in rev-vdW-DF2; 43, 42, 41 and 53% in RPBE; 4, 5, 35 and 24% in ωB97M-V.", "Energies are electronic ones, extrapolated to no smearing, with no zero-point, thermal or entropy terms and no spin–orbit coupling. They hold for this slab and coverage, and the slab's size wasn't varied for this case."], "doubts": ["Some of these results are doubtful; see the notes after them."], "reacting_bonds": {"site_and_mechanism": "Si goes to a bridging F that isn't bonded to that Li atom", "bonds_to_form": ["H154–Li52", "Si151–F128"], "bonds_to_break": ["Si151–H154"], "bonds_free_to_break_or_stay": ["F128–Li61", "F128–Li62", "F128–Li63", "F128–Li65", "F128–Li71"]}, "outcome": "No saddle was found. The atoms were dragged into the product's bonding, and fell out of it when they were let go. So as far as it was followed, the step needs only the rise to the products apart. The rest of the way to the gas wasn't calculated.", "values": [{"quantity": "rise with no saddle", "definition": "The energy of the products apart less that of the path's start. r²SCAN+rVV10 found no saddle on the way. The other methods didn't test for one.", "eV": {"r²SCAN+rVV10": 3.74, "HSE06-D3(BJ)": 3.74, "rev-vdW-DF2": 3.43, "RPBE": 2.82, "ωB97M-V": 3.62}, "agreement": "The slab's 4 methods with dispersion span 0.31 eV, or 8% of r²SCAN+rVV10's value.", "zero_point_term_to_add_eV": {"r²SCAN+rVV10": -0.02}}, {"quantity": "largest rise", "definition": "Each method's own largest rise from one state to a later one, between the reactants and the products, among the states that it calculated. In r²SCAN+rVV10 it's from the path's start to the products apart.", "eV": {"r²SCAN+rVV10": 3.74, "HSE06-D3(BJ)": 3.74, "rev-vdW-DF2": 3.43, "RPBE": 2.94, "ωB97M-V": 3.62}, "agreement": "The slab's 4 methods with dispersion span 0.31 eV, or 8% of r²SCAN+rVV10's value.", "zero_point_term_to_add_eV": {"r²SCAN+rVV10": -0.02}}, {"quantity": "adsorption energy", "definition": "The energy of the path's start less that of the reactants apart. It's negative where the gas binds, before it reacts. Only places near the reacting sites were searched.", "eV": {"r²SCAN+rVV10": -0.23, "HSE06-D3(BJ)": -0.35, "rev-vdW-DF2": -0.17, "RPBE": 0.13, "ωB97M-V": -0.23}, "agreement": "The slab's 4 methods with dispersion agree on the sign, and span 0.18 eV, or 78% of r²SCAN+rVV10's value. RPBE, without dispersion, has the opposite sign to r²SCAN+rVV10.", "zero_point_term_to_add_eV": {"r²SCAN+rVV10": 0.05}}, {"quantity": "reaction energy", "definition": "The energy of the products apart less that of the reactants apart. It's negative where the step releases energy. The surface after was relaxed from this path's end, and may not be in its lowest form.", "eV": {"r²SCAN+rVV10": 3.5, "HSE06-D3(BJ)": 3.4, "rev-vdW-DF2": 3.26, "RPBE": 2.94, "ωB97M-V": 3.39}, "agreement": "The slab's 4 methods with dispersion agree on the sign, and span 0.24 eV, or 7% of r²SCAN+rVV10's value. RPBE, without dispersion, has the same sign as r²SCAN+rVV10.", "zero_point_term_to_add_eV": {"r²SCAN+rVV10": 0.03}}, {"quantity": "reaction energy once the surface has settled", "definition": "The same equation's energy, with the surface after in the lowest form that a separate search found for the ligand on that atom. It was relaxed by DFT, at a cutoff of 570 eV throughout, and no path to it was calculated. This record's doubts don't cover that form.", "eV": {"r²SCAN+rVV10": 1.51, "rev-vdW-DF2": 1.46, "RPBE": 1.4, "HSE06-D3(BJ)": 1.44, "ωB97M-V": 1.42}, "agreement": "The slab's 4 methods with dispersion agree on the sign, and span 0.09 eV, or 6% of r²SCAN+rVV10's value. RPBE, without dispersion, has the same sign as r²SCAN+rVV10."}], "states": {"about": "All of these are r²SCAN+rVV10's, unless a key names another method. An atom's number is its place in the cell, and a bonded neighbour is any atom within about 1.3 times the sum of the covalent radii, which at a saddle can be a mere contact. Energies count from the surface before the step, with any arriving gas far away. Stiff vibrations are the harmonic ones above 1300 cm⁻¹, of the atoms around the reacting bonds alone. A slab's gap and edges are those of the whole thin slab at its k-points, surface states and underside included, so they aren't the material's own. Where a molecule has no bound empty level, its LUMO is a state of its box. The dipole is the whole cell's, and is positive where its positive end is on top. A bond is called parted once it's over a fifth longer than at first, so its atoms can still be bonded neighbours.", "in_order": [{"state": "the surface before the step", "is": "a minimum", "lengths_Å": {"F128–Li61": 1.98, "F128–Li62": 1.99, "F128–Li63": 2.0, "F128–Li65": 1.99, "F128–Li71": 1.99}, "bonded_neighbours_Å": {"Li52": "F110 1.95, F129 1.99, F124 1.99, F122 1.99, F123 1.99", "Li61": "F114 1.95, F128 1.98, F127 1.99, F129 1.99, F134 1.99", "Li62": "F113 1.95, F123 1.98, F128 1.99, F131 1.99, F129 1.99", "Li63": "F114 1.98, F117 1.99, F116 1.99, F113 1.99, F90 1.99, F128 2.00", "Li65": "F116 1.95, F131 1.99, F128 1.99, F135 1.99, F130 1.99", "Li71": "F117 1.95, F134 1.98, F133 1.99, F135 1.99, F128 1.99", "F128": "Li61 1.98, Li62 1.99, Li65 1.99, Li71 1.99, Li63 2.00"}, "bader_charges_e": {"Li52": 0.92, "Li61": 0.92, "Li62": 0.92, "Li63": 0.91, "Li65": 0.92, "Li71": 0.92, "F128": -0.91}, "gap_eV": {"r²SCAN+rVV10": 7.77, "HSE06-D3(BJ)": 8.75}, "band_edges_from_the_vacuum_eV": {"r²SCAN+rVV10": {"highest_filled": -8.18, "lowest_empty": -0.41}, "HSE06-D3(BJ)": {"highest_filled": -9.27, "lowest_empty": -0.53}}, "dipole_e_Å": -0.02}, {"state": "the arriving gas", "is": "a molecule of SiH₄", "lengths_Å": {"Si151–H154": 1.48}, "stiff_vibrations_per_cm": [2239, 2243, 2244, 2244], "bonded_neighbours_Å": {"Si151": "H155 1.48, H154 1.48, H152 1.48, H153 1.48", "H154": "Si151 1.48"}, "bader_charges_e": {"Si151": 2.77, "H154": -0.69}, "homo_lumo_gap_eV": {"r²SCAN+rVV10": 8.81, "HSE06-D3(BJ)": 9.0}}, {"state": "the path's start", "is": "a minimum", "energy_eV": -0.23, "lengths_Å": {"H154–Li52": 3.77, "Si151–F128": 2.94, "Si151–H154": 1.48, "F128–Li61": 2.0, "F128–Li62": 2.0, "F128–Li63": 2.0, "F128–Li65": 2.0, "F128–Li71": 2.0}, "stiff_vibrations_per_cm": [2227, 2231, 2236, 2239], "bonded_neighbours_Å": {"Li52": "F110 1.96, F124 1.99, F123 1.99, F122 1.99, F129 1.99", "Li61": "F114 1.95, F127 1.98, F134 1.99, F129 1.99, F128 2.00", "Li62": "F113 1.95, F123 1.98, F129 1.99, F131 1.99, F128 2.00", "Li63": "F113 1.99, F116 1.99, F114 1.99, F117 1.99, F90 1.99, F128 2.00", "Li65": "F116 1.95, F130 1.98, F131 1.99, F135 1.99, F128 2.00", "Li71": "F117 1.95, F133 1.98, F134 1.99, F135 1.99, F128 2.00", "F128": "Li63 2.00, Li65 2.00, Li71 2.00, Li61 2.00, Li62 2.00", "Si151": "H155 1.48, H152 1.48, H154 1.48, H153 1.48", "H154": "Si151 1.48"}, "bader_charges_e": {"Li52": 0.92, "Li61": 0.92, "Li62": 0.91, "Li63": 0.91, "Li65": 0.92, "Li71": 0.92, "F128": -0.91, "Si151": 2.78, "H154": -0.7, "sum over the atoms from the gas": 0.0}, "gap_eV": {"r²SCAN+rVV10": 7.72, "HSE06-D3(BJ)": 8.38}, "dipole_e_Å": -0.04}, {"state": "the path's end", "is": "no minimum, but the point to which the atoms were dragged", "energy_eV": 3.37, "lengths_Å": {"H154–Li52": 1.82, "Si151–F128": 1.61, "Si151–H154": 4.24, "F128–Li61": 4.36, "F128–Li62": 4.17, "F128–Li63": 5.9, "F128–Li65": 4.42, "F128–Li71": 4.14}, "other_bonds_since_the_reactants": "Li62–H154 formed, and Li52–F110, Li52–F123, Li52–F129, Li62–F113 and Li62–F131 parted"}, {"state": "the surface after the step", "is": "a minimum", "lengths_Å": {"H154–Li52": 1.78}, "bonded_neighbours_Å": {"Li52": "H154 1.78, F124 1.86, F122 1.88, F123 2.45", "Li61": "F127 1.81, F129 1.82, F134 1.89, F114 1.92", "Li62": "H154 1.78, F123 1.83, F129 1.86", "Li63": "F90 1.84, F113 1.89, F114 1.96, F116 1.98, F117 2.01", "Li65": "F130 1.83, F131 1.87, F116 1.93, F135 1.94", "Li71": "F133 1.81, F134 1.89, F135 1.90, F117 1.91", "H154": "Li62 1.78, Li52 1.78"}, "bader_charges_e": {"Li52": 0.9, "Li61": 0.91, "Li62": 0.9, "Li63": 0.91, "Li65": 0.91, "Li71": 0.91, "H154": -0.86}, "gap_eV": {"r²SCAN+rVV10": 3.49, "HSE06-D3(BJ)": 4.03}, "band_edges_from_the_vacuum_eV": {"r²SCAN+rVV10": {"highest_filled": -4.76, "lowest_empty": -1.27}, "HSE06-D3(BJ)": {"highest_filled": -5.28, "lowest_empty": -1.26}}, "dipole_e_Å": -0.51, "other_bonds_since_the_reactants": "Li62–H154 formed, and Li52–F110, Li52–F123, Li52–F129, Li62–F113 and Li62–F131 parted"}, {"state": "the leaving gas", "is": "a molecule of SiH₃F", "lengths_Å": {"Si151–F128": 1.6}, "stiff_vibrations_per_cm": [2250, 2253, 2255], "bonded_neighbours_Å": {"F128": "Si151 1.60", "Si151": "H155 1.48, H153 1.48, H152 1.48, F128 1.60"}, "bader_charges_e": {"F128": -0.87, "Si151": 2.96}, "homo_lumo_gap_eV": {"r²SCAN+rVV10": 8.01, "HSE06-D3(BJ)": 8.6}}]}, "structures": {"about": "Positions in Å of the reacting groups and the atoms that hold them, with the vacuum along +z. The minima and saddles are r²SCAN+rVV10's. The slab is periodic in its plane, so two bonded atoms may be printed a cell apart.", "the path's start": "Li52 5.79 5.79 13.93; Li61 2.39 7.85 13.93; Li62 3.08 5.10 13.93; Li63 1.36 6.13 11.99; Li65 0.33 4.42 13.93; Li71 -0.35 7.16 13.93; F90 1.36 6.13 9.99; F110 5.79 5.79 11.98; F113 3.07 5.11 11.98; F114 2.39 7.84 11.98; F116 0.34 4.43 11.98; F117 -0.34 7.16 11.98; F122 6.82 7.50 13.99; F123 4.77 4.09 13.99; F124 7.50 4.77 13.99; F127 3.41 9.54 13.99; F128 1.36 6.13 13.98; F129 4.09 6.82 13.99; F130 -0.68 2.73 13.99; F131 2.04 3.40 13.99; F133 -2.04 8.18 13.99; F134 0.68 8.86 13.99; F135 -1.36 5.45 13.99; Si151 1.74 5.91 16.89; H152 0.47 5.26 16.51; H153 1.90 5.82 18.37; H154 2.89 5.21 16.26; H155 1.73 7.34 16.51", "the surface after the step": "Li52 6.24 5.84 14.66; Li61 2.48 8.07 13.89; Li62 3.96 5.29 14.95; Li63 1.42 6.11 11.79; Li65 0.27 4.20 13.92; Li71 -0.51 7.29 13.89; F90 1.35 6.14 9.95; F110 5.80 5.79 11.96; F113 3.03 5.13 11.91; F114 2.35 7.83 11.99; F116 0.37 4.46 12.02; F117 -0.30 7.14 12.00; F122 6.86 7.50 14.02; F123 4.80 3.98 13.98; F124 7.64 4.80 14.04; F127 3.40 9.62 13.98; F129 3.86 6.90 14.01; F130 -0.74 2.68 13.99; F131 1.94 3.37 14.05; F133 -2.07 8.21 13.98; F134 0.71 8.72 14.02; F135 -1.15 5.51 14.03; H154 5.24 5.69 16.13"}, "notes_on_the_results": {"doubts": ["This path leaves the surface 1.99 eV above its lowest form, so its reaction energy, and any rise to its products, overstate what the exchange has to cost."]}, "run_times": ["search for a molecule's low forms with the learned potential OrbMol-v2, 2 runs (5 atoms): 13 to 14 s each on 8 vCPUs (AMD EPYC).", "search for the step's paths with the learned potential PET-MAD and D3(BJ) (155 atoms): 1,949 s on 16 vCPUs (AMD EPYC).", "r²SCAN+rVV10 relaxation, with the learned potential PET-MAD choosing the steps, 6 runs (150 to 155 atoms): 24 to 228 s each on 16 vCPUs (AMD EPYC, Intel Xeon).", "r²SCAN+rVV10 single point, with a search for lower electronic states, 8 runs (150 to 155 atoms): 33 to 125 s each on 16 vCPUs (AMD EPYC, Intel Xeon, Intel Xeon 6975P-C, Intel Xeon Platinum 8488C).", "r²SCAN+rVV10 relaxation of a molecule in the DFT code, with the learned potential PET-MAD choosing the steps, 3 runs (5 atoms): 13 to 44 s each on 8 vCPUs (AMD EPYC, Intel Xeon Platinum 8259CL).", "r²SCAN+rVV10 single point of a molecule in the DFT code, with a search for lower electronic states, 5 runs (5 atoms): 19 to 86 s each on 8 vCPUs (AMD EPYC, AMD EPYC 9755).", "r²SCAN+rVV10 search for saddles and their ends in the DFT code, with the learned potential PET-MAD choosing the steps (155 atoms): 4,094 s on 16 vCPUs (Intel Xeon).", "rev-vdW-DF2 single point of a molecule in the DFT code, with a search for lower electronic states, 4 runs (5 atoms): 15 to 39 s each on 8 vCPUs (AMD EPYC).", "RPBE single point of a molecule in the DFT code, with a search for lower electronic states, 4 runs (5 atoms): 10 to 16 s each on 8 vCPUs (AMD EPYC, AMD EPYC 9755, Intel Xeon).", "HSE06-D3(BJ) single point of a molecule in the DFT code, with a search for lower electronic states, 4 runs (5 atoms): 18 to 42 s each on 8 vCPUs (AMD EPYC, AMD EPYC 9755, Intel Xeon).", "ωB97M-V single point of a molecule in the DFT code, with a search for lower electronic states, 4 runs (5 atoms): 46 to 215 s each on 8 vCPUs (AMD EPYC, AMD EPYC 9755).", "rev-vdW-DF2 single point, with a search for lower electronic states, 3 runs (150 atoms): 28 to 138 s each on 16 vCPUs (AMD EPYC, Intel Xeon).", "RPBE single point, with a search for lower electronic states, 3 runs (150 atoms): 17 to 44 s each on 16 vCPUs (AMD EPYC, Intel Xeon).", "HSE06-D3(BJ) single point, with a search for lower electronic states, 2 runs (150 atoms): 13 to 15 s each on one H100.", "ωB97M-V single point, with a search for lower electronic states, 2 runs (150 atoms): 19 to 24 s each on one H100.", "rev-vdW-DF2 single points on 2 structures in the DFT code, with a search for lower electronic states (155 atoms): 62 s on 16 vCPUs (AMD EPYC).", "RPBE single points on 2 structures in the DFT code, with a search for lower electronic states (155 atoms): 41 s on 16 vCPUs (AMD EPYC).", "HSE06-D3(BJ) single points on 2 structures in the DFT code, with a search for lower electronic states (155 atoms): 24 s on one H100.", "ωB97M-V single points on 2 structures in the DFT code, with a search for lower electronic states (155 atoms): 54 s on one H100.", "r²SCAN+rVV10 force constants by finite differences in the DFT code, 3 runs (150 to 155 atoms): 204 to 564 s each on 16 vCPUs (AMD EPYC).", "r²SCAN+rVV10 force constants by finite differences in the DFT code, 2 runs (5 atoms): 64 to 85 s each on 8 vCPUs (AMD EPYC).", "search for bound states with the learned potential PET-MAD and D3(BJ) (155 atoms): 390 s on 16 vCPUs (AMD EPYC).", "HSE06-D3(BJ) single point, with a search for lower electronic states (150 atoms): 21 s on one H200.", "ωB97M-V single point, with a search for lower electronic states (150 atoms): 25 s on one H200.", "search for low forms with the learned potential PET-MAD and D3(BJ) (150 atoms): 1,487 s on 16 vCPUs (AMD EPYC).", "r²SCAN+rVV10 relaxation of a molecule in the DFT code, with the learned potential OrbMol-v2 choosing the steps, 2 runs (5 atoms): 27 to 37 s each on 16 vCPUs (AMD EPYC)."]}